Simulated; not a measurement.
{"formula": "ScRh2Sn", "space_group": "P4/mmm", "property": "relaxed structure and formation energy", "method": {"name": "r²SCAN", "program": "dft", "known_error": "On alloys and other crystals with few anions or none in our tests, it missed measured formation enthalpies by 0.05 eV per atom and volumes by 1.5% on average. Its competing phases and elements may have used any of our builds. Put on one zero, their energies agreed within 0.13 meV per atom in nine of ten, but about one magnetic run in fifty ended in another state."}, "notes": ["A learned potential took the relaxation's first steps, and DFT finished it. No distortion of lower symmetry was looked for, except any that an order of spins or orbitals brings, so the crystal may be unstable against one.", "The values with spin–orbit coupling rest on a further run, with no atom moved. All the others leave it out.", "The hull is built from a list of measured and predicted phases of these elements, in the same method. Most of those were relaxed by a learned potential and then loosely by DFT, which in a few left the potential's cell as it was.", "In our tests the cohesive energies of 22 transition metals missed by 0.4 eV per atom on average, and a compound carries its elements' errors in proportion.", "The states at the Fermi level are averaged over about 0.1 eV.", "The formation energy is relative to hcp Sc (ferromagnetic in r²SCAN, unlike the real metal; the moments lower that metal by about 40 meV per Sc atom), fcc Rh and grey Sn.", "r²SCAN puts grey tin, the reference for Sn, about 0.1 eV per atom too far below white tin, the metal (against the real difference in Mehl et al., arXiv:2010.07168). So a metal's formation energy can be about 0.1 eV too high for each Sn atom, as our fit to measured intermetallics also finds, with a wide scatter. That changes its energy above the hull only where elemental Sn is a competing phase."], "structure": {"cell": {"a": 4.324, "c": 3.526}, "sites": [["Sc", "1a", 0, 0, 0], ["Rh", "2e", 0, 0.5, 0.5], ["Sn", "1c", 0.5, 0.5, 0]], "relaxed_in": "r²SCAN", "before_relaxation": {"source": "a calculated one from the Open Quantum Materials Database", "space_group": "P4/mmm", "cell": {"a": 4.352, "c": 3.558}, "sites": [["Sc", "1a", 0, 0, 0], ["Rh", "2e", 0, 0.5, 0.5], ["Sn", "1c", 0.5, 0.5, 0]]}}, "values": {"formation_energy_eV_per_atom": -0.879, "energy_above_hull_meV_per_atom": 63, "cohesive_energy_eV_per_atom": 5.42, "band_gap_eV": 0.0, "states_at_fermi_level_per_eV_per_atom": 0.43, "unenhanced_sommerfeld_coefficient_mJ_per_K2_per_mol_of_atoms": 1.02, "density_g_per_cm3": 9.3, "volume_Å3_per_atom": 16.49, "magnetic_order": "none", "formation_energy_with_spin_orbit_eV_per_atom": -0.874, "band_gap_with_spin_orbit_eV": 0.0, "states_at_fermi_level_with_spin_orbit_per_eV_per_atom": 0.43, "dimensions_of_bonding": 3, "is_polar": false, "nearest_neighbours_Å": {"Rh–Sn": 2.79, "Sc–Rh": 2.79}, "neighbours": {"Sc": "8 Rh at 2.79 Å, 4 Sn at 3.06 Å and 2 Sc at 3.53 Å", "Rh": "4 Sc at 2.79 Å, 4 Sn at 2.79 Å and 4 Rh at 3.06 Å [cuboctahedron]", "Sn": "8 Rh at 2.79 Å and 4 Sc at 3.06 Å [cuboctahedron]"}, "shortest_distances_of_other_pairs_Å": {"Sn–Sn": 3.53}, "lowest_mixture_of_other_formulas": [{"formula": "Sc2Rh3Sn2", "space_group": "R3m", "share_of_atoms": 0.583, "formation_energy_eV_per_atom": -0.962, "structure_is_by_analogy": true}, {"formula": "Sc2Rh5Sn", "space_group": "Pbam", "share_of_atoms": 0.333, "formation_energy_eV_per_atom": -0.815, "structure_is_from": "Alexandria"}, {"formula": "RhSn", "space_group": "Pnma", "share_of_atoms": 0.083, "formation_energy_eV_per_atom": -0.488, "structure_is_by_analogy": true}], "energy_above_that_mixture_meV_per_atom": -6}, "notes_on_the_results": {"notes": ["The crystal lies 63 meV per atom above another structure of this formula, one from OQMD in space group I4/mmm. That structure has a formation energy of −0.942 eV per atom and 16.4 Å³ per atom, and is listed with 4 atoms in its primitive cell. On its own mesh of k-points, that structure's gap is zero in r²SCAN.", "The RhSn in the mixture lies 27 meV per atom below a measured form, which is in space group P2_13 (COD 1538742).", "No lower state came from starting with parallel spins."]}, "run_times": {"relaxation_and_ground_state": ["The learned potential PET-MAD, first guess at the structure, which DFT may not use (4 atoms): 11 s on 4 vCPUs (AMD EPYC).", "r²SCAN single point, 4 runs (4 atoms): from 6 s (448 k-points, light settings) to 14 s (448 k-points, spin-polarised, light settings) on 4 vCPUs (Intel Xeon), summing to 36 s.", "r²SCAN relaxation (4 atoms, 588 k-points, 5 steps): 11 s on 4 vCPUs (Intel Xeon).", "r²SCAN relaxation (4 atoms, 3,146 k-points, 5 steps): 6 s on 16 vCPUs (AMD EPYC).", "r²SCAN single point with band energies (4 atoms, 686 k-points, bands at 312 k-points): 14 s on 4 vCPUs (Intel Xeon).", "r²SCAN single point with density of states (4 atoms, 2,048 k-points): 21 s on 4 vCPUs (Intel Xeon).", "r²SCAN+SOC single point with density of states (4 atoms, 2,048 k-points): 12 s on 16 vCPUs (Intel Xeon).", "Together these used 11 vCPU-minutes."]}}